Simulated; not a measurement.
{"formula": "MgCdTe2", "space_group": "Amm2", "property": "Bader charges", "method": {"name": "r²SCAN+rVV10, with Bader's analysis of the density", "program": "our DFT code", "known_error": "In our tests on over 100 crystals, our DFT code's and VASP's mean charges of an element differed by 0.01 e in the median, and by about 0.3 e at most, in perchlorates, where our DFT code's match a calculation with all the electrons."}, "notes": ["A Bader charge is not an oxidation state: in a salt it's usually smaller, and in an alloy it also counts how the atoms share the space.", "Our own script averages the atoms' charges, and gives any maximum of the density on a bond between two like atoms of a non-metal or metalloid to those atoms.", "The values leave out spin–orbit coupling.", "The remaining notes are on the crystal's structure and ground state.", "The gap in r²SCAN+rVV10 is typically 20 to 30% too narrow, by our tests.", "With spin–orbit coupling a gap in r²SCAN+rVV10 is usually too narrow, so it needn't be nearer the real one than the gap without."], "caution": "The crystal's structure or ground state is in some doubt; see the notes after the results.", "values": {"mean_charges_e": {"Mg": 1.61, "Cd": 0.54, "Te": -1.08}, "mean_basin_volumes_Å3": {"Mg": 7.3, "Cd": 24.2, "Te": 52.1}}, "structure": {"cell": {"a": 4.646, "b": 9.172, "c": 12.755}, "sites": [["Mg", "2a", 0, 0, 0], ["Mg", "2a", 0, 0, 0.2619], ["Cd", "4e", 0.5, 0.246, 0.5106], ["Te", "2b", 0.5, 0, 0.3804], ["Te", "2b", 0.5, 0, 0.8739], ["Te", "4d", 0, 0.2512, 0.1382]], "relaxed_in": "r²SCAN+rVV10", "starting_structure": "a calculated one from the Alexandria database"}, "ground_state": {"method": "r²SCAN+rVV10", "program": "our DFT code", "energy_above_hull_meV_per_atom": 71, "magnetic_order": "none"}, "notes_on_the_results": {"notes": ["The remaining notes are on the crystal's structure and ground state.", "Another structure of this formula, one from the Materials Project in space group R3m, lies 68 meV per atom below the crystal."]}, "run_times": {"this_property": ["Our DFT code, r²SCAN+rVV10 single point with Bader charges (8 atoms, 128 k-points): 16 s on 4 vCPUs (AMD EPYC)."]}}